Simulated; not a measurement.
{"formula": "La3RhIn3Si2", "space_group": "P-62m", "property": "Bader charges", "method": {"name": "r²SCAN, with Bader's analysis of the density", "program": "our DFT code", "known_error": "In our tests on over 100 crystals, our DFT code's and VASP's mean charges of an element differed by 0.01 e in the median, and by about 0.3 e at most, in perchlorates, where our DFT code's match a calculation with all the electrons."}, "notes": ["A Bader charge is not an oxidation state: in a salt it's usually smaller, and in an alloy it also counts how the atoms share the space.", "Our own script averages the atoms' charges, and gives any maximum of the density on a bond between two like atoms of a non-metal or metalloid to those atoms.", "Electrons between the atoms, as in an electride, count as an atom's unless the density has a maximum there."], "structure": {"cell": {"a": 7.467, "c": 4.507}, "sites": [["La", "3f", 0.4063, 0, 0], ["Rh", "1a", 0, 0, 0], ["In", "3g", 0.7613, 0, 0.5], ["Si", "2d", "1/3", "2/3", 0.5]], "relaxed_in": "r²SCAN", "starting_structure": "a calculated one from the Alexandria database"}, "values": {"mean_charges_e": {"La": 1.38, "Rh": -1.21, "In": -0.06, "Si": -1.38}, "mean_basin_volumes_Å3": {"La": 23.1, "Rh": 23.4, "In": 23.2, "Si": 27.6}}, "ground_state": {"method": "r²SCAN", "program": "our DFT code", "energy_above_hull_meV_per_atom": 78, "magnetic_order": "none"}, "run_times": {"this_property": ["Our DFT code, r²SCAN single point with Bader charges (9 atoms, 539 k-points): 22 s on 4 vCPUs (AMD EPYC)."]}}